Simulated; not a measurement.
{"formula": "KVHBP2O9", "space_group": "P-1", "property": "a calculation that gave no result", "of": {"calculation": "Bader's analysis"}, "method": {"name": "Bader's analysis, for the crystal as relaxed in r²SCAN+U (U = 1 eV on V)", "program": "dft"}, "notes": ["The remaining notes are on the crystal's structure and ground state.", "In our tests on oxides, the gap in r²SCAN with a U missed measured ones by 0.5 eV on average, and was about as often too wide as too narrow.", "r²SCAN+U can choose the wrong magnetic order, or give one to a crystal that really has none."], "caution": "The crystal's structure or ground state is in some doubt; see the notes after the results.", "structure": {"cell": {"a": 5.177, "b": 8.057, "c": 8.396, "alpha": 87.08, "beta": 80.22, "gamma": 86.29}, "sites": [["K", "2i", 0.2205, 0.3246, 0.1098], ["V", "2i", 0.2344, 0.8025, 0.1925], ["H", "2i", 0.0302, 0.8376, 0.4939], ["B", "2i", 0.3761, 0.7365, 0.5533], ["P", "2i", 0.2836, 0.937, 0.8143], ["P", "2i", 0.3012, 0.4204, 0.6977], ["O", "2i", 0.0097, 0.9965, 0.7811], ["O", "2i", 0.0531, 0.3562, 0.7968], ["O", "2i", 0.2074, 0.8103, 0.4413], ["O", "2i", 0.2288, 0.6046, 0.6521], ["O", "2i", 0.2586, 0.8013, 0.9497], ["O", "2i", 0.3745, 0.3254, 0.5383], ["O", "2i", 0.4395, 0.0794, 0.8506], ["O", "2i", 0.445, 0.857, 0.6598], ["O", "2i", 0.4713, 0.5905, 0.2071]], "relaxed_in": "r²SCAN+U (U = 1 eV on V)", "starting_structure": "a measured one from the Crystallography Open Database"}, "ground_state": {"method": "r²SCAN+U", "program": "dft", "energy_above_hull_meV_per_atom": 0, "magnetic_order": "ferromagnetic", "kind_of_order_is_decided_in_this_method": false}, "notes_on_the_results": {"notes": ["The DFT code has no result, since this run didn't finish.", "The remaining notes are on the crystal's structure and ground state.", "The magnetic order is undecided, since the lowest states are too close to rank with confidence."]}, "run_times": {"this_calculation": ["r²SCAN+U single point with Bader charges, stopped by an error, 3 runs (30 atoms, 112 k-points, spin-polarised): 1.8 to 3.5 min each on 16 vCPUs (AMD EPYC), summing to 7.4 min."]}}